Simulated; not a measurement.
{"formula": "V2Co3Si", "space_group": "P6_3/mmc", "property": "magnetic ground state among collinear orders", "method": {"name": "r²SCAN", "program": "dft", "known_error": "On metals of V to Ni other than oxides and halides in our tests, it told rightly whether a magnet has a net moment or is an antiferromagnet in 82 of 96, made strong magnets' net moments 14% too large on average, and gave moments to 13 of 22 that have no magnetic order. Its competing phases and elements may have used any of our builds. Put on one zero, their energies agreed within 0.13 meV per atom in nine of ten, but about one magnetic run in fifty ended in another state."}, "notes": ["The moments are spins alone, and a site's is that within a sphere whose radius is about 0.4 of its atom's shortest bond.", "r²SCAN puts the magnetic metals Cr, Fe and Co too low in energy beside many of their compounds, so one that has been made can seem unstable, most of all where that element is among its competing phases.", "Plain r²SCAN's moments in the antiferromagnetic metals that we tested were about right where the measured ones are large, but 1 to 2 μB too high where those are about 2 μB or less. Plain r²SCAN also gives moments, small or large, to many metals that have no magnetic order."], "caution": "Some of these results are doubtful; see the notes after them.", "values": {"magnetic_order": "antiferromagnetic", "kind_of_order_is_decided_in_this_method": true, "net_moment_μB_per_formula_unit": 0.0, "site_moments_μB": {"V": [1.45, -1.45], "Co": [0.75, -0.75]}, "list_of_orders": [{"order": "the ground state's order (spins opposed in none of the Co–V pairs at 2.63 Å and all at 2.71 Å)", "energy_meV_per_magnetic_atom": -38}, {"order": "parallel spins on V with Co opposed (1.1 μB on V and 0.4 μB on Co)", "energy_meV_per_magnetic_atom": -2.3}, {"order": "parallel spins (0.8 μB on V and 0.2 μB on Co)", "energy_meV_per_magnetic_atom": 0}, {"order": "spins opposed in half of the Co–V pairs at 2.63 Å and half at 2.71 Å (0.5 to 0.8 μB on V and 0.5 μB on Co)", "energy_meV_per_magnetic_atom": 17.9}]}, "structure": {"cell": {"a": 4.695, "c": 7.283}, "sites": [["V", "4f", "1/3", "2/3", 0.0634], ["Co", "6h", 0.8281, 0.6562, 0.25], ["Si", "2a", 0, 0, 0]], "relaxed_in": "r²SCAN", "starting_structure": "a calculated one from the Alexandria database"}, "ground_state": {"method": "r²SCAN", "program": "dft", "energy_above_hull_meV_per_atom": 71}, "notes_on_the_results": {"notes": ["By their coarse meshes of k-points, the list's energies can be several meV off.", "Spins are parallel out to 2.63 Å, and opposed in all of the Co–V pairs at 2.71 Å and in none of the V–V pairs at 2.72 Å. The spins form alternating (001) layers, 0.9 to 1.4 Å apart.", "This is the lowest state found from 19 collinear starts. The list's distances and energies, per V or Co atom, are from rougher runs with fewer k-points, on one structure close to the final one. With the two compared states relaxed and with the full k-points, this state lies 24 meV per V or Co atom below parallel spins."]}}